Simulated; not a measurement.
{"subject": "Diffusion of Rh along the coincidence interface of Cu(111) with N-terminated TiN(111)", "series": ["Solutes and the host's own atoms diffusing along the coincidence interface of Cu(111) with N-terminated TiN(111), in which the moving element changes", "Diffusion of Rh along interfaces of Cu (fcc), in which the liner or cap changes"], "method": "Plane-wave PAW r²SCAN, at a cutoff of 510 eV, with no spin–orbit coupling, zero-point energy, tunnelling or entropy. The periodic cell has 147 sites and one defect, 8.8 Å from its images. Its size is fixed, as are the atoms at its second interface, 14.0 Å away through the Cu and 8.9 Å on the other side. The perfect crystal's cell has 108 sites, and meshes that are about as dense. A learned potential proposed the defect's forms and the hops between them, some of several atoms at once, from 4.5 Å into the Cu, where heights are negative, to 1.0 Å beyond the interface. The guest wasn't tried on the sites of the TiN or inside that, where it may lie lower. An optimiser of ours then relaxed on r²SCAN's forces the forms that might be lowest, and the forms and saddles of the lowest routes, aiming at 0.03 eV/Å, on 6 k-points and with a Gaussian smearing of 0.25 eV. Those runs had no spin. It passed by those of the host's hops that the potential, corrected by the case's DFT results, put about 0.3 eV or more under their route's top. Hops in which atoms pass from site to site in a ring round the cell were left out. Each relaxed hop was traced from end to end, in steps that move no atom by more than about 1 Å, so a short one may have no points but its ends and its top. No frequencies were calculated. Each energy is a single point on 36 k-points, with a search for lower electronic states, extrapolated from a smearing of 0.15 eV. There the program solves a few k-points and interpolates to the rest, and the search's trials take a coarser mesh. The other methods are such single points on r²SCAN's deciding structures, on 36 k-points, scaled to their own volume of Cu: PBEsol (480 eV, lengths × 0.9964) and RPBE (480 eV, lengths × 1.0269). Lengths, charges and moments are r²SCAN's. A route is a chain of hops that carries Rh on without end, at least partly along the named direction, and its migration barrier is its highest point over that defect's lowest form. A guest and its vacancy or extra atom travel together, within about half the cell's width, so routes on which they part are left out. Each activation energy counts from the lowest state in its own cell, so where the interface binds the mover it can have a higher one than the crystal and still carry more. An activation energy adds the cost of forming that defect from the lowest state of Rh in the same cell, with the host's atoms taken from or given to the perfect crystal.", "known_errors": "In random cases without a gap, a second search, twice as hard and on another potential, changed the easiest direction's value by 0.03 eV on average (2% of the mean value), and by over 0.1 eV in 4 of 32, and the other direction's by 0.02 eV on average (1% of the mean value), and by over 0.1 eV in 3 of 32. In tests, mostly of metals' grain boundaries, a new search in a cell of about twice the area changed the easiest direction's value by 0.15 eV on average (8% of the mean value), and by over 0.1 eV in 7 of 12, and the other direction's by 0.13 eV on average (6% of the mean value), and by over 0.1 eV in 3 of 11. One ordered boundary or interface at 0 K isn't a real one, which is more disordered and has many routes.", "lab_check": "This sort missed its lab check, of activation energies along wires' interfaces. Differences between liners or caps were off by 0.39 eV, or 128% of their measured size. Real liners and caps are often amorphous, and ours are crystals.", "clean_interface": {"method": "r²SCAN", "surface_cells_of_wire_and_partner": [4, 3], "angle_between_their_shortest_lattice_vectors_deg": 30.0, "wire_strain_percent": 0, "partner_principal_strains_percent": [-2.4, -2.4], "wire_thickness_A": 14.0, "partner_thickness_A": 8.9, "wire_atoms_in_a_full_layer": 12, "wire_atoms_added_at_the_interface": 0, "wires_outer_layers": [{"atoms": 12, "spacing_from_the_partners_first_layer_A": 1.69}], "pairs_across_the_interface": {"Cu-N": {"shortest_A": 1.9, "within_2.44_A": {"pairs_per_nm2": 31.6, "mean_A": 2.13}}, "Cu-Ti": {"shortest_A": 2.81, "within_3.5_A": {"pairs_per_nm2": 27.1, "mean_A": 3.06}}}, "work_of_separation_J_m2": 2.07, "work_of_parting_one_layer_within_the_wire_J_m2": 3.47, "found_by": "learned potentials' searches over translations and the number of the wire's atoms, with the lowest forms relaxed in r²SCAN. The orientation and termination were chosen, and the interface was kept sharp."}, "in_the_perfect_crystal": [{"defect": "Rh on a site", "searched": {"PET-MAD": {"starts": 5, "forms": 1}, "r²SCAN": {"forms": 1}}, "forms": [{"form": "A", "Rh": {"neighbours_A": {"Cu": [2.56, 2.56, 2.56, 2.56, 2.56, 2.56, 2.56, 2.56, 2.56, 2.56, 2.56, 2.56]}, "next_atom_beyond_those_A": 3.58, "Voronoi_volume_A3": 11.9, "from_the_nearest_Cu_site_A": 0.0, "Bader_charge_e": -0.43}, "over_the_lowest_form_eV": {"r²SCAN": 0.0}}], "lowest_form_over_the_lowest_state_of_Rh_here_eV": {"r²SCAN": 0.0, "PBEsol": 0.0, "RPBE": 0.0}}, {"defect": "Rh in place of Cu, with one Cu vacancy", "searched": {"PET-MAD": {"starts": 20, "forms": 6, "paths": 9}, "r²SCAN": {"forms": 6, "paths": 1}}, "forms": [{"form": "A", "Rh": {"neighbours_A": {"Cu": [2.55, 2.55, 2.55, 2.55, 2.55, 2.55, 2.55, 2.55, 2.56, 2.56, 2.56, 2.56]}, "next_atom_beyond_those_A": 3.57, "Voronoi_volume_A3": 11.8, "from_the_nearest_Cu_site_A": 0.01, "Bader_charge_e": -0.44}, "emptiest_Cu_site_before_it_was_emptied": {"neighbours_A": {"Cu": [2.53, 2.53, 2.53, 2.53, 2.53, 2.53, 2.53, 2.53, 2.53, 2.53, 2.53, 2.53]}, "next_atom_beyond_those_A": 3.58, "Voronoi_volume_A3": 11.4}, "nearest_atom_to_that_site_now_A": 2.5, "Rh_to_that_A": 3.57, "over_the_lowest_form_eV": {"r²SCAN": 0.0}}, {"form": "B", "Rh": {"neighbours_A": {"Cu": [2.55, 2.55, 2.56, 2.56, 2.56, 2.56, 2.56, 2.56, 2.56, 2.56, 2.56, 2.56]}, "next_atom_beyond_those_A": 3.56, "Voronoi_volume_A3": 11.9, "from_the_nearest_Cu_site_A": 0.01, "Bader_charge_e": -0.43}, "emptiest_Cu_site_before_it_was_emptied": {"neighbours_A": {"Cu": [2.53, 2.53, 2.53, 2.53, 2.53, 2.53, 2.53, 2.53, 2.53, 2.53, 2.53, 2.53]}, "next_atom_beyond_those_A": 3.58, "Voronoi_volume_A3": 11.4}, "nearest_atom_to_that_site_now_A": 2.49, "Rh_to_that_A": 5.65, "over_the_lowest_form_eV": {"r²SCAN": 0.03}}, {"form": "C", "Rh": {"neighbours_A": {"Cu": [2.55, 2.55, 2.55, 2.56, 2.56, 2.56, 2.56, 2.56, 2.56, 2.56, 2.56, 2.59]}, "next_atom_beyond_those_A": 3.57, "Voronoi_volume_A3": 11.9, "from_the_nearest_Cu_site_A": 0.01, "Bader_charge_e": -0.42}, "emptiest_Cu_site_before_it_was_emptied": {"neighbours_A": {"Cu": [2.53, 2.53, 2.53, 2.53, 2.53, 2.53, 2.53, 2.53, 2.53, 2.53, 2.53, 2.53]}, "next_atom_beyond_those_A": 3.58, "Voronoi_volume_A3": 11.4}, "nearest_atom_to_that_site_now_A": 2.46, "Rh_to_that_A": 5.05, "over_the_lowest_form_eV": {"r²SCAN": 0.06}}, {"form": "D", "Rh": {"neighbours_A": {"Cu": [2.52, 2.53, 2.53, 2.53, 2.55, 2.55, 2.58, 2.58, 2.58, 2.58, 2.58]}, "next_atom_beyond_those_A": 3.5, "Voronoi_volume_A3": 12.8, "from_the_nearest_Cu_site_A": 0.06, "Bader_charge_e": -0.41}, "emptiest_Cu_site_before_it_was_emptied": {"neighbours_A": {"Cu": [2.53, 2.53, 2.53, 2.53, 2.53, 2.53, 2.53, 2.53, 2.53, 2.53, 2.53, 2.53]}, "next_atom_beyond_those_A": 3.58, "Voronoi_volume_A3": 11.4}, "nearest_atom_to_that_site_now_A": 2.47, "Rh_to_that_A": 2.47, "over_the_lowest_form_eV": {"r²SCAN": 0.07}}], "lowest_form_over_the_lowest_state_of_Rh_here_eV": {"r²SCAN": 1.14, "PBEsol": 1.24, "RPBE": 0.98}, "main_hops": [{"hop": 1, "between_forms": ["D", "D"], "atoms_that_move_A": [["Rh", 2.41]], "Rh_at_the_top": {"neighbours_A": {"Cu": [2.41, 2.41, 2.41, 2.41, 2.72, 2.73, 2.73, 2.73]}, "next_atom_beyond_those_A": 3.28, "Voronoi_volume_A3": 14.8, "Bader_charge_e": -0.29}, "top_over_its_two_ends_eV": {"r²SCAN": [1.18, 1.18]}, "top_over_the_lowest_form_eV": {"r²SCAN": 1.25}}], "lowest_route_in_any_direction": {"hops_in_a_repeat": 5, "repeat_A": 2.53, "highest_hop": 1, "migration_barrier_eV": {"r²SCAN": 1.25, "PBEsol": 1.26, "RPBE": 1.13}}}, {"defect": "Rh as an interstitial, or on a site beside an interstitial Cu atom", "not_calculated": "The learned potential put this defect's forms, and any routes that it found, over 1 eV above another's."}], "at_the_interface": [{"defect": "Rh on a site", "searched": {"PET-MAD": {"starts": 20, "forms": 4}, "r²SCAN": {"forms": 2}}, "forms": [{"form": "A", "Rh": {"height_A": -2.85, "neighbours_A": {"Cu": [2.55, 2.55, 2.55, 2.56, 2.56, 2.56, 2.56, 2.56, 2.56, 2.58, 2.59, 2.59]}, "next_atom_beyond_those_A": 3.47, "Voronoi_volume_A3": 11.9, "from_the_nearest_Cu_site_A": 0.01, "Bader_charge_e": -0.41}, "over_the_lowest_form_eV": {"r²SCAN": 0.0}}, {"form": "B", "Rh": {"height_A": -2.92, "neighbours_A": {"Cu": [2.49, 2.53, 2.53, 2.55, 2.55, 2.55, 2.55, 2.56, 2.57, 2.57, 2.59, 2.6]}, "next_atom_beyond_those_A": 3.54, "Voronoi_volume_A3": 11.8, "from_the_nearest_Cu_site_A": 0.02, "Bader_charge_e": -0.42}, "over_the_lowest_form_eV": {"r²SCAN": 0.08}}], "lowest_form_over_the_lowest_state_of_Rh_here_eV": {"r²SCAN": 0.0, "PBEsol": 0.0, "RPBE": 0.0}}, {"defect": "Rh in place of Cu, with one Cu vacancy", "searched": {"PET-MAD": {"starts": 96, "forms": 64, "paths": 85}, "r²SCAN": {"forms": 15, "paths": 4, "further_tops_looked_at": 4}}, "forms": [{"form": "A", "Rh": {"height_A": -2.82, "neighbours_A": {"Cu": [2.55, 2.55, 2.56, 2.56, 2.56, 2.57, 2.57, 2.57, 2.58, 2.59, 2.59, 2.6]}, "next_atom_beyond_those_A": 3.44, "Voronoi_volume_A3": 12.0, "from_the_nearest_Cu_site_A": 0.05, "Bader_charge_e": -0.41}, "emptiest_Cu_site_before_it_was_emptied": {"height_A": -0.81, "neighbours_A": {"N": [2.17, 2.18]}, "next_atom_beyond_those_A": 2.51, "Voronoi_volume_A3": 10.9}, "nearest_atom_to_that_site_now_A": 2.19, "Rh_to_that_A": 4.32, "over_the_lowest_form_eV": {"r²SCAN": 0.0}}, {"form": "B", "Rh": {"height_A": -2.9, "neighbours_A": {"Cu": [2.48, 2.52, 2.54, 2.55, 2.55, 2.56, 2.56, 2.57, 2.57, 2.6, 2.61, 2.61]}, "next_atom_beyond_those_A": 3.54, "Voronoi_volume_A3": 11.8, "from_the_nearest_Cu_site_A": 0.03, "Bader_charge_e": -0.42}, "emptiest_Cu_site_before_it_was_emptied": {"height_A": -0.81, "neighbours_A": {"N": [2.17, 2.18]}, "next_atom_beyond_those_A": 2.51, "Voronoi_volume_A3": 10.9}, "nearest_atom_to_that_site_now_A": 2.19, "Rh_to_that_A": 4.36, "over_the_lowest_form_eV": {"r²SCAN": 0.07}}, {"form": "C", "Rh": {"height_A": -2.91, "neighbours_A": {"Cu": [2.48, 2.53, 2.53, 2.54, 2.55, 2.55, 2.55, 2.55, 2.58, 2.59, 2.6, 2.6]}, "next_atom_beyond_those_A": 3.55, "Voronoi_volume_A3": 11.8, "from_the_nearest_Cu_site_A": 0.01, "Bader_charge_e": -0.43}, "emptiest_Cu_site_before_it_was_emptied": {"height_A": -0.81, "neighbours_A": {"N": [2.17, 2.18]}, "next_atom_beyond_those_A": 2.51, "Voronoi_volume_A3": 10.9}, "nearest_atom_to_that_site_now_A": 2.19, "Rh_to_that_A": 3.58, "over_the_lowest_form_eV": {"r²SCAN": 0.1}}, {"form": "D", "Rh": {"height_A": -0.73, "neighbours_A": {"N": [2.09, 2.16]}, "next_atom_beyond_those_A": 2.52, "Voronoi_volume_A3": 11.7, "from_the_nearest_Cu_site_A": 0.09, "Bader_charge_e": 0.06}, "emptiest_Cu_site_before_it_was_emptied": {"height_A": -0.81, "neighbours_A": {"N": [2.17, 2.18]}, "next_atom_beyond_those_A": 2.51, "Voronoi_volume_A3": 10.9}, "nearest_atom_to_that_site_now_A": 2.19, "Rh_to_that_A": 2.5, "over_the_lowest_form_eV": {"r²SCAN": 0.37}}, {"form": "E", "Rh": {"height_A": -0.73, "neighbours_A": {"N": [2.12, 2.13]}, "next_atom_beyond_those_A": 2.52, "Voronoi_volume_A3": 11.7, "from_the_nearest_Cu_site_A": 0.09, "Bader_charge_e": 0.06}, "emptiest_Cu_site_before_it_was_emptied": {"height_A": -0.81, "neighbours_A": {"N": [2.17, 2.18]}, "next_atom_beyond_those_A": 2.51, "Voronoi_volume_A3": 10.9}, "nearest_atom_to_that_site_now_A": 2.18, "Rh_to_that_A": 2.56, "over_the_lowest_form_eV": {"r²SCAN": 0.45}}], "lowest_form_over_the_lowest_state_of_Rh_here_eV": {"r²SCAN": 0.25, "PBEsol": 0.42, "RPBE": 0.15}, "main_hops": [{"hop": 1, "between_forms": ["D", "one that isn't listed"], "atoms_that_move_A": [["Cu", 2.44]], "Cu_at_the_top": {"height_A": -0.78, "neighbours_A": {"N": [2.0, 2.5, 2.66], "Cu": [2.33, 2.34], "Rh": [2.4]}, "next_atom_beyond_those_A": 2.74, "Voronoi_volume_A3": 12.8, "Bader_charge_e": 0.41}, "top_over_the_lowest_form_eV": {"r²SCAN": 1.39}}, {"hop": 2, "between_forms": ["D", "E"], "atoms_that_move_A": [["Rh", 2.53]], "Rh_at_the_top": {"height_A": -0.98, "neighbours_A": {"N": [1.96]}, "next_atom_beyond_those_A": 2.35, "Voronoi_volume_A3": 14.1, "Bader_charge_e": 0.02}, "top_over_its_two_ends_eV": {"r²SCAN": [1.04, 0.96]}, "top_over_the_lowest_form_eV": {"r²SCAN": 1.41}}], "lowest_route_along_[-101]": {"hops_in_a_repeat": 8, "repeat_A": {"[-101]": 5.06, "[1-21]": 0.0}, "highest_hop": 2, "migration_barrier_eV": {"r²SCAN": 1.41, "PBEsol": 1.51, "RPBE": 1.12}}, "lowest_route_along_[1-21]": {"hops_in_a_repeat": 8, "repeat_A": {"[-101]": 2.53, "[1-21]": 4.38}, "highest_hop": 2, "migration_barrier_eV": {"r²SCAN": 1.41, "PBEsol": 1.51, "RPBE": 1.12}}}, {"defect": "Rh as an interstitial, or on a site beside an interstitial Cu atom", "not_calculated": "The learned potential put this defect's forms, and any routes that it found, over 1 eV above another's."}], "result": {"in the perfect crystal": {"carried_in_r²SCAN_by": "Rh in place of Cu, with one Cu vacancy", "activation_energy_eV": {"r²SCAN": 2.38, "PBEsol": 2.5, "RPBE": 2.11}}, "along [-101]": {"carried_in_r²SCAN_by": "Rh in place of Cu, with one Cu vacancy", "activation_energy_eV": {"r²SCAN": 1.66, "PBEsol": 1.93, "RPBE": 1.27}}, "along [1-21]": {"carried_in_r²SCAN_by": "Rh in place of Cu, with one Cu vacancy", "activation_energy_eV": {"r²SCAN": 1.66, "PBEsol": 1.93, "RPBE": 1.27}}, "segregation_energy_eV_negative_if_bound": {"r²SCAN": 0.02, "PBEsol": 0.01, "RPBE": -0.01}, "easiest_top_over_the_lowest_state_in_the_perfect_crystal_eV": {"r²SCAN": 1.69, "PBEsol": 1.95, "RPBE": 1.26}, "easiest_direction_less_the_perfect_crystal_eV": {"r²SCAN": -0.72, "PBEsol": -0.56, "RPBE": -0.84}, "agreement": "The methods agree on the sign. In r²SCAN, PBEsol and RPBE the activation energy is lower along the interface. They span 0.28 eV, or 33% of the largest.", "with_the_segregation_energy_counted": {"about": "That difference plus the segregation energy is the change in the activation energy of the flux of Rh, while it's dilute and in equilibrium with the perfect crystal. A strongly bound one soon fills its sites, and then gains less.", "easiest_direction_less_the_perfect_crystal_eV": {"r²SCAN": -0.7, "PBEsol": -0.55, "RPBE": -0.85}, "agreement": "The methods agree on the sign. In r²SCAN, PBEsol and RPBE that flux has a lower activation energy along the interface. They span 0.30 eV, or 35% of the largest."}, "log10_rates": {"about": "The common logarithm of (kT/h) exp(−E/kT), per second, with that activation energy as E. The prefactor is assumed, and entropies and correlation are left out, so it may be off by a few powers of ten.", "at_100_C": {"easiest direction": {"r²SCAN": -9.5, "PBEsol": -13.2, "RPBE": -4.3, "spread": 8.9}, "perfect crystal": {"r²SCAN": -19.3, "PBEsol": -20.9, "RPBE": -15.6, "spread": 5.3}}, "at_400_C": {"easiest direction": {"r²SCAN": 0.7, "PBEsol": -1.3, "RPBE": 3.6, "spread": 4.9}, "perfect crystal": {"r²SCAN": -4.7, "PBEsol": -5.6, "RPBE": -2.7, "spread": 2.9}}}}, "structures": {"of": "Rh in place of Cu, with one Cu vacancy, at the interface, relaxed in r²SCAN", "cell_A": [[7.5849, 4.3791, 0.0], [-7.5849, 4.3791, 0.0], [0.0, 0.0, 22.9093]], "interface_at_z_A": 11.45, "symbols": "Ti Ti Ti N N N Ti Ti Ti N N N Ti Ti Ti N N N Cu Cu Cu Cu Cu Cu Cu Cu Cu Cu Cu Cu N N N Ti Ti Ti N N N Ti Ti Ti N N N N N N Ti Ti Ti N N N Ti Ti Ti N N N N N N Ti Ti Ti N N N Ti Ti Ti N N N Cu Cu Cu Cu Cu Cu Cu Cu Cu Cu Cu Cu Cu Cu Cu Cu Cu Cu Cu Cu Cu Cu Cu Cu Cu Cu Cu Cu Cu Cu Cu Cu Cu Cu Cu Cu Cu Cu Cu Cu Cu Cu Cu Cu Cu Cu Cu Cu Cu Cu Cu Cu Cu Cu Cu Cu Cu Cu Cu Cu Cu Cu Cu Cu Cu Cu Cu Cu Cu Cu Rh", "lowest_form_A": [[1.69, 2.92, 18.44], [1.68, 0.01, 18.44], [4.21, 1.46, 18.44], [-0.0, 2.92, 19.38], [5.05, 0.01, 19.52], [2.52, 1.47, 19.52], [-0.84, 7.3, 18.44], [-0.85, 4.39, 18.44], [1.68, 5.84, 18.44], [-2.53, 7.3, 19.38], [2.52, 4.38, 19.52], [-0.0, 5.84, 19.52], [4.22, 7.3, 18.44], [4.21, 4.39, 18.44], [6.73, 5.84, 18.44], [2.52, 7.3, 19.38], [7.58, 4.38, 19.52], [5.05, 5.84, 19.52], [-0.0, 2.92, 21.28], [1.27, 0.71, 21.13], [3.8, 0.76, 21.13], [2.5, 2.93, 21.13], [-2.53, 7.3, 21.28], [-1.26, 5.09, 21.13], [1.27, 5.14, 21.13], [-0.03, 7.31, 21.13], [2.52, 7.3, 21.28], [3.8, 5.09, 21.13], [6.33, 5.14, 21.13], [5.03, 7.31, 21.13], [-0.0, 2.92, 12.4], [5.05, 0.0, 12.25], [2.53, 1.47, 12.29], [3.37, 0.01, 13.36], [0.85, 1.47, 13.35], [3.38, 2.92, 13.35], [1.68, 0.0, 14.66], [4.22, 1.46, 14.66], [1.69, 2.93, 14.67], [2.53, 1.47, 15.9], [-0.0, 2.93, 15.9], [5.05, 0.01, 15.89], [0.84, 1.46, 17.12], [3.37, 2.92, 17.12], [3.37, 0.01, 17.12], [-2.53, 7.3, 12.38], [2.54, 4.38, 12.26], [-0.01, 5.81, 12.25], [0.85, 4.38, 13.34], [-1.67, 5.84, 13.31], [0.82, 7.3, 13.23], [-0.85, 4.39, 14.66], [1.68, 5.85, 14.65], [-0.83, 7.3, 14.64], [0.0, 5.85, 15.88], [-2.53, 7.3, 15.89], [2.52, 4.38, 15.89], [-1.69, 5.84, 17.11], [0.84, 7.3, 17.11], [0.84, 4.39, 17.12], [2.53, 7.3, 12.38], [7.58, 4.42, 12.25], [5.05, 5.85, 12.27], [5.91, 4.39, 13.32], [3.37, 5.83, 13.35], [5.89, 7.3, 13.34], [4.22, 4.39, 14.66], [6.74, 5.84, 14.66], [4.21, 7.3, 14.66], [5.05, 5.84, 15.89], [2.52, 7.3, 15.88], [7.58, 4.38, 15.88], [3.37, 5.84, 17.12], [5.89, 7.3, 17.12], [5.9, 4.38, 17.11], [1.26, 2.18, 0.32], [2.53, 0.02, 0.32], [5.05, 0.01, 0.27], [3.77, 2.19, 0.32], [2.52, 1.46, 2.38], [1.26, 3.66, 2.37], [-1.28, 3.66, 2.37], [-0.01, 1.46, 2.37], [1.25, 0.74, 4.44], [-0.01, 2.93, 4.43], [2.52, 2.92, 4.43], [3.78, 0.74, 4.43], [2.52, -0.0, 6.49], [1.24, 2.2, 6.5], [3.78, 2.2, 6.5], [5.04, 0.01, 6.5], [1.25, 3.7, 8.58], [-0.05, 1.44, 8.57], [-1.28, 3.67, 8.57], [2.52, 2.96, 10.72], [3.8, 0.71, 10.71], [1.17, 0.66, 10.71], [0.0, 2.92, 10.51], [-1.27, 6.56, 0.32], [-0.0, 4.4, 0.32], [2.52, 4.38, 0.27], [1.24, 6.57, 0.32], [-0.01, 5.84, 2.39], [-1.27, 8.04, 2.37], [-3.8, 8.04, 2.37], [-2.54, 5.84, 2.37], [-1.28, 5.12, 4.44], [-2.54, 7.31, 4.44], [-0.01, 7.31, 4.44], [1.26, 5.11, 4.44], [-0.01, 4.39, 6.5], [-1.27, 6.57, 6.51], [1.25, 6.57, 6.51], [2.52, 4.38, 6.5], [-1.27, 8.03, 8.55], [-0.02, 5.86, 8.6], [-2.52, 5.83, 8.57], [-3.8, 8.06, 8.57], [1.2, 5.19, 10.67], [-1.24, 5.18, 10.66], [-2.53, 7.31, 10.5], [3.79, 6.56, 0.32], [5.05, 4.4, 0.32], [7.58, 4.38, 0.27], [6.3, 6.57, 0.32], [5.05, 5.84, 2.39], [3.79, 8.03, 2.37], [1.25, 8.04, 2.37], [2.52, 5.84, 2.37], [3.78, 5.11, 4.44], [2.52, 7.3, 4.44], [5.05, 7.31, 4.44], [6.31, 5.12, 4.44], [5.04, 4.39, 6.5], [3.79, 6.57, 6.51], [6.3, 6.58, 6.51], [7.57, 4.39, 6.5], [3.8, 8.01, 8.57], [5.05, 5.84, 8.61], [2.5, 5.84, 8.56], [1.21, 8.01, 8.56], [5.1, 7.3, 10.66], [6.3, 5.05, 10.66], [3.77, 5.16, 10.66], [2.5, 7.32, 10.49], [2.5, 1.46, 8.64]], "top_of_the_easiest_route_A": [[1.69, 2.92, 18.44], [1.68, 0.01, 18.44], [4.21, 1.46, 18.44], [-0.0, 2.92, 19.38], [5.05, 0.01, 19.52], [2.52, 1.47, 19.52], [-0.84, 7.3, 18.44], [-0.85, 4.39, 18.44], [1.68, 5.84, 18.44], [-2.53, 7.3, 19.38], [2.52, 4.38, 19.52], [-0.0, 5.84, 19.52], [4.22, 7.3, 18.44], [4.21, 4.39, 18.44], [6.73, 5.84, 18.44], [2.52, 7.3, 19.38], [7.58, 4.38, 19.52], [5.05, 5.84, 19.52], [-0.0, 2.92, 21.28], [1.27, 0.71, 21.13], [3.8, 0.76, 21.13], [2.5, 2.93, 21.13], [-2.53, 7.3, 21.28], [-1.26, 5.09, 21.13], [1.27, 5.14, 21.13], [-0.03, 7.31, 21.13], [2.52, 7.3, 21.28], [3.8, 5.09, 21.13], [6.33, 5.14, 21.13], [5.03, 7.31, 21.13], [-0.02, 2.95, 12.39], [5.04, 0.0, 12.28], [2.53, 1.46, 12.34], [3.35, 0.02, 13.34], [0.82, 1.46, 13.29], [3.34, 2.95, 13.3], [1.66, 0.02, 14.67], [4.19, 1.48, 14.67], [1.67, 2.93, 14.66], [2.51, 1.47, 15.89], [-0.02, 2.93, 15.89], [5.04, 0.01, 15.89], [0.83, 1.47, 17.12], [3.36, 2.93, 17.12], [3.36, 0.01, 17.12], [-2.56, 7.32, 12.38], [2.5, 4.43, 12.3], [-0.02, 5.87, 12.29], [0.83, 4.41, 13.33], [-1.71, 5.85, 13.31], [0.81, 7.32, 13.35], [-0.86, 4.4, 14.67], [1.66, 5.85, 14.68], [-0.87, 7.31, 14.68], [-0.02, 5.84, 15.9], [-2.55, 7.31, 15.89], [2.51, 4.39, 15.89], [-1.7, 5.85, 17.12], [0.83, 7.31, 17.12], [0.83, 4.39, 17.12], [2.49, 7.32, 12.39], [7.55, 4.35, 12.29], [5.04, 5.86, 12.29], [5.88, 4.4, 13.34], [3.35, 5.87, 13.34], [5.87, 7.32, 13.36], [4.19, 4.4, 14.67], [6.72, 5.85, 14.66], [4.2, 7.31, 14.68], [5.04, 5.85, 15.9], [2.52, 7.31, 15.9], [7.57, 4.4, 15.89], [3.36, 5.85, 17.12], [5.89, 7.31, 17.12], [5.89, 4.39, 17.12], [1.29, 2.16, 0.31], [2.56, -0.0, 0.31], [5.08, -0.02, 0.26], [3.8, 2.17, 0.31], [2.58, 1.42, 2.36], [1.32, 3.61, 2.36], [-1.21, 3.62, 2.37], [0.05, 1.42, 2.36], [1.35, 0.68, 4.41], [0.08, 2.87, 4.43], [2.62, 2.87, 4.41], [3.89, 0.67, 4.39], [2.66, -0.12, 6.4], [1.39, 2.12, 6.45], [3.96, 2.14, 6.4], [5.17, -0.07, 6.46], [1.41, 3.52, 8.54], [2.8, 1.3, 8.31], [0.18, 1.39, 8.56], [-1.17, 3.6, 8.53], [4.14, 0.52, 10.53], [-0.05, 2.95, 10.5], [-1.23, 6.54, 0.31], [0.03, 4.38, 0.31], [2.55, 4.36, 0.26], [1.28, 6.55, 0.31], [0.06, 5.8, 2.38], [-1.19, 8.0, 2.35], [-3.74, 7.99, 2.36], [-2.47, 5.8, 2.35], [-1.17, 5.06, 4.42], [-2.41, 7.25, 4.39], [0.11, 7.25, 4.43], [1.36, 5.05, 4.43], [0.12, 4.32, 6.5], [-1.11, 6.5, 6.48], [1.4, 6.49, 6.5], [2.65, 4.3, 6.49], [-1.1, 7.94, 8.57], [0.2, 5.76, 8.6], [-2.34, 5.77, 8.5], [-3.7, 7.92, 8.57], [0.21, 7.23, 10.66], [1.5, 4.88, 10.61], [-1.05, 5.14, 10.65], [-2.45, 7.22, 10.5], [3.82, 6.54, 0.3], [5.09, 4.37, 0.32], [7.61, 4.36, 0.26], [6.33, 6.55, 0.32], [5.11, 5.8, 2.38], [3.86, 7.99, 2.35], [1.32, 7.99, 2.36], [2.59, 5.79, 2.35], [3.89, 5.04, 4.43], [2.62, 7.22, 4.39], [5.14, 7.24, 4.42], [6.42, 5.06, 4.44], [5.18, 4.3, 6.51], [3.92, 6.47, 6.48], [6.43, 6.49, 6.5], [7.71, 4.31, 6.49], [3.95, 7.89, 8.51], [5.22, 5.7, 8.62], [2.69, 5.74, 8.57], [1.41, 8.0, 8.56], [5.16, 7.1, 10.65], [6.64, 4.99, 10.63], [3.93, 4.98, 10.7], [2.64, 7.27, 10.51], [2.0, 1.74, 10.48]]}, "run_times": ["search for forms and paths on the learned potential PET-MAD, 13 runs (107 to 147 atoms): 3 to 3,417 s each on 8 vCPUs (AMD EPYC, Intel Xeon).", "search for forms and paths on the learned potential PET-MAD, 2 runs (146 to 148 atoms): 827 to 9,322 s each on 16 vCPUs (AMD EPYC).", "force constants on the learned potential PET-MAD, from which DFT's optimiser starts, 6 runs (146 to 147 atoms): 96 to 208 s each on 8 vCPUs (AMD EPYC, Intel Xeon).", "r²SCAN relaxations of forms, paths and saddles in the DFT code, 7 runs (146 to 147 atoms): 26 to 147 s each on one H100.", "r²SCAN single point, with a search for lower electronic states, in the DFT code, 17 runs (107 to 147 atoms): 38 to 59 s each on one H100.", "PBEsol stresses of the perfect crystal, for its lattice, in the DFT code (1 atoms): 4 s on 16 vCPUs (AMD EPYC).", "PBEsol single point, with a search for lower electronic states, in the DFT code, 10 runs (107 to 147 atoms): 23 to 30 s each on one H100.", "RPBE stresses of the perfect crystal, for its lattice, in the DFT code (1 atoms): 5 s on 16 vCPUs (AMD EPYC).", "RPBE single point, with a search for lower electronic states, in the DFT code, 10 runs (107 to 147 atoms): 25 to 52 s each on one H100.", "r²SCAN relaxations of forms, paths and saddles in the DFT code, 7 runs (107 to 108 atoms): 209 to 522 s each on 8 vCPUs (AMD EPYC 9755)."]}